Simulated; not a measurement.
{"formula": "Ag7AsS6", "space_group": "P2_13", "property": "an insulator's quasiparticle gap, as photoemission measures it", "method": {"name": "G₀W₀, starting from the crystal as relaxed in r²SCAN", "program": "dft", "settings": {"start": "r²SCAN"}, "as_run": ["G₀W₀ from r²SCAN, by the DFT code, on the structure that r²SCAN relaxed in the DFT code, with the screening's full dependence on frequency and without spin–orbit coupling or phonons."], "by_quantity": ["band gap, least direct gap: G₀W₀ from r²SCAN"], "in_general": "One step of many-body perturbation theory corrects a starting functional's band edges for screened exchange and correlation. Excitons, phonons and spin–orbit coupling, which usually lower absorption edges, are left out. Started from r²SCAN it averaged 0.1 eV above 24 simple solids' measured gaps, and started from HSE06 0.3, scattering by 0.2. Those tests extrapolated the basis, where this calculation takes the DFT code's correction for it, and their errors needn't hold where compact d or f levels form a band edge. The DFT code calculates the quasiparticle levels. Our own scripts extrapolate them in k-points, apply the DFT code's correction for the incomplete basis, interpolate the corrections onto the crystal's denser bands, and for heavy atoms may estimate spin–orbit coupling from its effect in r²SCAN."}, "notes": ["G₀W₀ from r²SCAN, by the DFT code, on the structure that r²SCAN relaxed in the DFT code, with the screening's full dependence on frequency and without spin–orbit coupling or phonons."], "caution": "Some of these results are doubtful; see the notes after them.", "values": {"band_gap_by_G₀W₀_from_r²SCAN_in_eV": 1.68, "least_direct_gap_by_G₀W₀_from_r²SCAN_in_eV": 1.68, "excess_of_the_least_direct_gap_over_the_band_gap_by_G₀W₀_from_r²SCAN_in_eV": 0}, "structure": {"cell": {"a": 10.51}, "sites": [["Ag", "4a", 0.349, 0.349, 0.349], ["Ag", "12b", 0.0126, 0.2792, 0.0097], ["Ag", "12b", 0.0742, 0.8998, 0.7353], ["As", "4a", 0.7482, 0.7482, 0.7482], ["S", "4a", 0.217, 0.217, 0.217], ["S", "4a", 0.4819, 0.4819, 0.4819], ["S", "4a", 0.8691, 0.8691, 0.8691], ["S", "12b", 0.1294, 0.1219, 0.8631]], "relaxed_in": "r²SCAN", "starting_structure": "a measured one from the Crystallography Open Database"}, "notes_on_the_results": {"notes": ["Band gap by G₀W₀: 1.68 eV, direct, at Γ.", "In r²SCAN, G₀W₀'s two edge states lie 0.83 eV apart. With bare exact exchange in place of r²SCAN's exchange and correlation they would lie 7.3 eV apart, so screening takes back 5.6 eV. The quasiparticles' weights Z are 0.75 at the top and 0.77 at the bottom.", "Convergence: 8 k-points, with the screening and the empty bands cut off at 100 eV, give an unconverged 1.42 eV between the final edge states. Extrapolating the mesh, from 4 and 8 points, changes that by +0.05 eV. The DFT code's own correction for the incomplete basis, taken from two further runs on that finer mesh, one without it and one with it and with the program's own choice of bands and screening cutoff, changes those states' separation by +0.21 eV. The numerical error is about ±0.25 eV, mostly from the basis. That error's share from the basis isn't measured for this crystal, but is taken as 40% of the correction, and at least 0.25 eV.", "The compact d levels of Ag converge very slowly with the basis in GW, so where they form a band edge, the gap rests on the DFT code's correction for that basis, and may be off by a few tenths of an eV. Spin–orbit coupling narrows r²SCAN's gap by 0.06 eV, and with its effect on each edge G₀W₀ would give about 1.63 eV."], "on_the_method": {"caveats": ["The compact d levels of Ag converge very slowly with the basis in GW, so where they form a band edge, the gap rests on the DFT code's correction for that basis, and may be off by a few tenths of an eV.", "The numerical error is about ±0.25 eV, mostly from the basis. That error's share from the basis isn't measured for this crystal, but is taken as 40% of the correction, and at least 0.25 eV."], "uncertainty_of_the_calculation": {"band gap": "0.25 eV"}}}, "run_times": {"this_calculation": ["G₀W₀@r²SCAN quasiparticle energies with their ground state, 2 runs (56 atoms, 3,004 bands, 100 eV screening cutoff): 1.8 min (4 k-points) and 2.1 min (2×2×2 k-mesh) on 60 vCPUs (AMD EPYC).", "G₀W₀@r²SCAN quasiparticle energies without the basis correction, with their ground state (56 atoms, 2×2×2 k-mesh, 3,004 bands, 100 eV screening cutoff): 4.2 min on 60 vCPUs (Intel Xeon).", "G₀W₀@r²SCAN quasiparticle energies with the basis correction, with their ground state (56 atoms, 2×2×2 k-mesh, 1,838 bands, 100 eV screening cutoff): 4.0 min on 60 vCPUs (Intel Xeon).", "r²SCAN+SOC single point with band energies (56 atoms, 3×3×3 k-mesh, with a search for the band edges over many further k-points): 2.6 min on 16 vCPUs (AMD EPYC).", "Together these used 13 vCPU-hours."]}}